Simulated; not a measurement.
{"formula": "Li2IrO3", "space_group": "P-1", "property": "the optical frequencies, with the atoms that move in each", "method": {"name": "lattice dynamics at Γ, starting from the crystal as relaxed in r²SCANh", "program": "our DFT code", "run_in": "r²SCANh", "as_run": ["Our DFT code calculated the vibrations at Γ by perturbation theory in r²SCANh, for the relaxed crystal. The force constants come from a coarser k-mesh than usual, and are corrected by the change that r²SCAN shows between the two."], "in_general": "The harmonic frequencies at the zone centre of the primitive cell are calculated in the ground state's own method and magnetic order, for a metal or an insulator. They leave out the longitudinal shift, anharmonicity and the rest of the zone, so they can't show that a crystal is stable. Against 15 or more crystals' measurements, r²SCAN's and HSE06's highest frequency was typically 2 or 3% off, more if soft. Our DFT code gives the force constants, or VASP the forces on displaced atoms, from which our own scripts take them. The scripts impose the crystal's symmetry and the acoustic sum rule, and find the modes."}, "notes": ["Our DFT code calculated the vibrations at Γ by perturbation theory in r²SCANh, for the relaxed crystal. The force constants come from a coarser k-mesh than usual, and are corrected by the change that r²SCAN shows between the two."], "structure": {"cell": {"a": 4.926, "b": 4.939, "c": 5.057, "alpha": 81.3, "beta": 71.99, "gamma": 64.39}, "sites": [["Li", "1a", 0, 0, 0], ["Li", "1f", 0.5, 0, 0.5], ["Li", "2i", 0.1474, 0.6863, 0.5037], ["Ir", "2i", 0.3472, 0.3469, 0.9979], ["O", "2i", 0.0728, 0.346, 0.7796], ["O", "2i", 0.2689, 0.0056, 0.2208], ["O", "2i", 0.409, 0.6791, 0.7398]], "relaxed_in": "r²SCANh", "starting_structure": "a calculated one from the Open Quantum Materials Database"}, "values": {"lowest_optical_vibration_at_Γ_in_cm⁻¹": 102, "highest_vibration_at_Γ_without_the_longitudinal_shift_in_cm⁻¹": 707}, "notes_on_the_results": {"notes": ["Optical vibrations at Γ in cm⁻¹, each with the element that has the largest share of its kinetic energy: 102 (94% Li), 182 (90% Ir), 204 (73% Li), 232 (57% O), 254 (53% O), 258 (72% Ir), 262 (81% Ir), 273 (84% Li), 291 (83% Li), 301 (64% Li), 337 (51% Li), 347 (59% O), 354 (51% Li), 360 (66% Li), 378 (87% Li), 396 (73% O), 405 (93% Li), 441 (100% O), 446 (74% Li), 461 (69% Li), 476 (92% O), 496 (48% Li), 511 (52% O), 520 (55% O), 533 (94% O), 554 (92% O), 560 (84% O), 560 (97% O), 570 (99% O), 578 (95% O), 599 (95% O), 697 (91% O), 707 (100% O). In a polar crystal these are the transverse frequencies.", "Each element's frequency in cm⁻¹, if one of its atoms moved in every primitive cell, all in step, with the other atoms held, as a root mean square over sites and directions: Li 360, Ir 249 and O 497. The root mean square of all the frequencies at Γ, with the three acoustic ones as zero, is 421 cm⁻¹."]}, "run_times": {"this_calculation": ["Our DFT code, r²SCANh DFPT Γ-point phonons with their ground state (24 atoms, 24 k-points): 70 min on 16 vCPUs (Intel Xeon).", "Our DFT code, r²SCAN DFPT Γ-point phonons with their ground state, 2 runs (24 atoms): 28 s (24 k-points) and 2.1 min (192 k-points) on 16 vCPUs.", "Together these used 19 vCPU-hours."]}}